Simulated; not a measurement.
{"formula": "Ag2Te3", "space_group": "Immm", "property": "relaxed structure and formation energy", "method": {"name": "r²SCAN+rVV10", "program": "dft"}, "notes": ["A learned potential took the relaxation's first steps, and DFT finished it. No distortion of lower symmetry was looked for, except any that an order of spins or orbitals brings, so the crystal may be unstable against one.", "The values with spin–orbit coupling rest on a further run, with no atom moved. All the others leave it out.", "The hull is built from a list of measured and predicted phases of these elements, in the same method. Most of those were relaxed by a learned potential and then loosely by DFT, which in a few left the potential's cell as it was.", "In our tests the cohesive energies of 22 transition metals missed by 0.4 eV per atom on average, and a compound carries its elements' errors in proportion.", "The states at the Fermi level are averaged over about 0.1 eV.", "A label such as Te1 counts that element's sites, in the structure's order.", "The formation energy is relative to fcc Ag and trigonal Te.", "Our list of phases has no other structure of this formula, so none was compared."], "structure": {"cell": {"a": 3.206, "b": 8.689, "c": 10.132}, "sites": [["Ag", "4g", 0, 0.2742, 0], ["Te", "2b", 0, 0.5, 0.5], ["Te", "4j", 0.5, 0, 0.3083]], "relaxed_in": "r²SCAN+rVV10", "before_relaxation": {"source": "a calculated one from the Alexandria database", "space_group": "Immm", "cell": {"a": 3.231, "b": 8.88, "c": 10.212}, "sites": [["Ag", "4g", 0, 0.2741, 0], ["Te", "2b", 0, 0.5, 0.5], ["Te", "4j", 0.5, 0, 0.31]]}}, "values": {"formation_energy_eV_per_atom": 0.048, "energy_above_hull_meV_per_atom": 97, "cohesive_energy_eV_per_atom": 2.72, "band_gap_eV": 0.0, "states_at_fermi_level_per_eV_per_atom": 0.25, "unenhanced_sommerfeld_coefficient_mJ_per_K2_per_mol_of_atoms": 0.6, "density_g_per_cm3": 7.04, "volume_Å3_per_atom": 28.22, "magnetic_order": "none", "formation_energy_with_spin_orbit_eV_per_atom": 0.054, "band_gap_with_spin_orbit_eV": 0.0, "states_at_fermi_level_with_spin_orbit_per_eV_per_atom": 0.26, "dimensions_of_bonding": 3, "is_polar": false, "nearest_neighbours_Å": {"Ag–Te": 2.76}, "neighbours": {"Ag": "4 Te (2 at 2.76 and 2 at 2.87 Å) and 2 Ag at 3.21 Å [AgTe₄, with angles of 68, 89 and 126°]", "Te1": "4 Ag at 2.87 Å and 4 Te (2 at 3.12 and 2 at 3.21 Å)", "Te2": "2 Ag at 2.76 Å (91° apart) and 3 Te (1 at 3.12 and 2 at 3.21 Å)"}, "lowest_mixture_of_other_formulas": [{"formula": "Ag2Te", "space_group": "P2_1/c", "share_of_atoms": 0.6, "formation_energy_eV_per_atom": -0.081, "structure_is_from": "the Materials Project"}, {"formula": "Te", "share_of_atoms": 0.4}], "energy_above_that_mixture_meV_per_atom": 97}, "notes_on_the_results": {"notes": ["Through its 4 Te, Ag shares edges with 2 Ag, and corners with 4 Ag (Ag–Te–Ag 68 to 180°).", "No lower state came from starting with parallel spins."], "on_the_method": {"known_error": "On compounds with a large volume per atom in our tests, it missed measured formation enthalpies by 0.06 eV per atom and volumes by 1.7% on average. Its competing phases and elements may have used any of our builds. Put on one zero, their energies agreed within 0.13 meV per atom in nine of ten, but about one magnetic run in fifty ended in another state."}}, "run_times": {"relaxation_and_ground_state": ["The learned potential PET-MAD, first guess at the structure, which DFT may not use (5 atoms): 12 s on 4 vCPUs (AMD EPYC).", "r²SCAN+rVV10 single point, 5 runs (5 atoms): from 7 s (240 k-points, light settings) to 15 s (648 k-points) on 4 vCPUs (AMD EPYC), summing to 52 s.", "r²SCAN+rVV10 relaxation, 2 runs (5 atoms): 9 s (288 k-points, 6 steps) and 10 s (648 k-points, 5 steps) on 16 vCPUs (AMD EPYC).", "r²SCAN+rVV10 single point with band energies (5 atoms, 288 k-points, bands at 262 k-points): 8 s on 16 vCPUs (AMD EPYC).", "r²SCAN+rVV10 single point with density of states (5 atoms, 135 k-points, 1,080-point k-mesh for the density of states): 14 s on 4 vCPUs (AMD EPYC).", "r²SCAN+rVV10+SOC single point with density of states (5 atoms, 135 k-points, 1,080-point k-mesh for the density of states): 20 s on 16 vCPUs (AMD EPYC).", "Together these used 18 vCPU-minutes."]}}